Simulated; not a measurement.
{"material": "amorphous Ge₄₇Si₁₃Sb₉Te₃₁", "nominal_atomic_percent": {"Ge": 47.0, "Sb": 9.0, "Si": 13.0, "Te": 31.0}, "how_its_cells_were_made": "A learned potential (a NEP) cooled 6 melts of about 100 atoms (starting temperature 1200 K) at 0.7 K/ps, under 0.3 GPa, and another, PET-MAD, annealed them. VASP, in r²SCAN+rVV10 without spin, then relaxed each glass's atoms and volume at 0 K. The melts were cooled under a load, which was chosen to bring six trial glasses near their measured densities. So fast a quench leaves more disorder than a real glass has, and the composition may really crystallise or unmix.", "cell": "Number 1 of 6. One cell's values scatter about the glass's.", "atoms_in_the_cell": {"Ge": 46, "Sb": 8, "Si": 13, "Te": 30}, "structure": {"method": "A learned potential's quench, last relaxed in r²SCAN+rVV10 by our DFT code.", "cubic_cell_side_angstrom": 13.989, "positions_angstrom": {"Ge": [[7.69, 1.21, 6.64], [4.38, 3.8, 6.57], [3.47, 4.82, 4.34], [3.89, 12.77, 13.73], [7.53, 8.65, 13.14], [9.23, 5.59, 8.15], [3.05, 11.74, 8.73], [10.36, 9.54, 4.37], [0.36, 9.68, 13.63], [7.51, 6.08, 1.39], [6.5, 2.68, 3.82], [6.19, 0.98, 10.09], [6.8, 4.94, 13.34], [3.62, 3.8, 9.03], [1.03, 10.43, 11.36], [10.81, 10.7, 2.26], [8.57, 10.51, 11.86], [5.87, 0.06, 7.83], [12.7, 12.29, 2.54], [5.98, 12.4, 3.79], [2.66, 11.01, 2.54], [0.83, 7.71, 1.09], [0.67, 11.6, 1.22], [12.17, 7.8, 4.1], [0.55, 11.58, 8.13], [4.05, 7.29, 3.85], [2.85, 13.62, 10.27], [7.87, 5.79, 6.07], [4.94, 10.95, 5.51], [7.18, 10.69, 2.5], [6.03, 9.56, 9.37], [9.94, 1.06, 7.88], [4.57, 0.33, 11.89], [4.49, 3.29, 2.55], [9.31, 2.06, 0.73], [6.8, 3.52, 6.15], [5.39, 11.58, 7.84], [4.17, 10.37, 13.03], [10.66, 3.54, 7.88], [4.31, 13.02, 2.11], [8.93, 6.66, 10.4], [2.09, 8.61, 3.07], [5.86, 9.59, 0.73], [13.11, 0.15, 10.93], [10.12, 12.29, 10.77], [0.38, 8.64, 4.89]], "Sb": [[7.9, 8.47, 3.85], [3.36, 7.0, 12.35], [6.26, 6.83, 11.51], [8.94, 12.15, 1.14], [5.04, 7.13, 1.38], [12.41, 13.36, 8.37], [0.91, 1.74, 0.4], [1.89, 1.69, 8.87]], "Si": [[10.49, 5.73, 13.23], [5.59, 8.59, 5.23], [1.04, 12.84, 11.56], [13.98, 5.28, 6.29], [12.57, 7.26, 1.82], [7.26, 0.43, 4.34], [0.38, 10.84, 5.85], [1.52, 13.29, 13.78], [5.35, 3.17, 0.19], [9.2, 7.4, 0.3], [11.9, 6.02, 5.62], [12.78, 12.31, 4.97], [11.02, 8.74, 0.91]], "Te": [[10.74, 3.81, 5.26], [1.38, 7.29, 6.94], [10.85, 11.22, 6.3], [12.66, 0.91, 2.09], [6.11, 3.59, 9.88], [13.89, 2.51, 11.59], [11.03, 7.39, 7.5], [0.91, 4.26, 4.14], [1.64, 5.47, 0.06], [3.04, 9.41, 9.96], [2.88, 1.18, 2.9], [5.79, 7.15, 7.31], [2.32, 5.82, 9.95], [8.51, 3.97, 2.65], [6.79, 1.08, 0.3], [11.96, 4.9, 1.15], [13.24, 9.79, 9.58], [2.48, 11.99, 5.01], [11.86, 9.67, 12.75], [11.55, 6.23, 11.03], [13.26, 4.03, 8.41], [3.45, 2.65, 12.6], [8.85, 9.26, 9.47], [6.09, 11.47, 11.41], [9.01, 3.78, 12.49], [8.81, 0.76, 10.38], [3.73, 1.13, 6.63], [9.49, 0.07, 3.24], [13.17, 0.65, 5.89], [11.31, 13.63, 12.77]]}}, "density": {"method": "The volume that VASP's r²SCAN+rVV10 gave after the learned potential's quench.", "known_error": "It was about 4% under the measured density in 32 chalcogenide glasses and films.", "g_per_cm3": 5.16}, "thermal_conductivity": {"method": "Calculated by the harmonic theory of Allen and Feldman, in r²SCAN+rVV10 without spin, by our plane-wave PAW DFT code. That relaxed the cell's atoms again at its volume, to 0.003 eV/Å, and found its force constants by perturbation theory, at 300 eV and Γ. They were interpolated to 4×4×4 wavevectors. The long-ranged forces of the Born charges are left out in this cell, where the filled and empty levels at that k-point, which may be a defect's, lie within 0.5 eV, and the levels there are smeared by 0.05 eV. A mode's diffusivity sums its couplings to the others by the heat flux, and we gave that sum's delta function a Gaussian's standard deviation of 0.45 meV, which is four spacings of the lower half of the modes. The modes have Bose–Einstein statistics, and the structure is frozen at every temperature. Anharmonicity, the long free paths of sound waves, any electrons' heat and a film's interfaces are left out.", "known_error": "It usually reads low, and it failed its check on changes. For about 35 chalcogenide glasses and films at room temperature, it gave a median of about 0.75 of the measured value, and 0.6 to 1.15 for eight in ten. Most bulk selenides read about 0.7, as did Ge₂Sb₂Te₅, the best-measured film, while one laboratory's films and two Te-rich glasses mostly read high. It followed the changes among bulk Ge–Ga–Se glasses, but among like tellurides it did worse than assuming none. Other temperatures are unchecked, and many such glasses soften or crystallise below 600 K.", "at_300_k_w_per_m_k": 0.178, "along_x_y_and_z_at_300_k_w_per_m_k": [0.169, 0.17, 0.195], "by_temperature_w_per_m_k": {"100 K": 0.16, "150 K": 0.17, "200 K": 0.175, "250 K": 0.177, "300 K": 0.178, "400 K": 0.179, "500 K": 0.18, "600 K": 0.18}}, "run_times": ["r²SCAN+rVV10 relaxation, perturbation theory and Allen–Feldman sums in our DFT code (97 atoms): 707 s on 16 vCPUs (AMD EPYC)."]}